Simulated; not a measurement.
{"formula": "Li2PoO3", "space_group": "Cmme", "property": "refractive index and optical absorption", "method": {"name": "r²SCAN with spin–orbit coupling, by independent particles, with the shift that would give HSE06's gap without the coupling, and without excitons, local fields or phonons", "program": "dft", "known_error": "In our tests it missed 15 measured gaps of compounds of Tl, Pb or Bi by 0.4 eV on average, mostly too low, and eight refractive indices were 4% too high."}, "notes": ["Each transition is smeared by 0.1 eV, which limits how well an onset is placed.", "Local fields would lower the index and the absorption most for light polarised perpendicular to its layers. In our tests on four layered semiconductors, that index less the one within the layers was 0.2 to 0.6 too high, so a large birefringence may be half the real one, and a small one many times too small or of the wrong sign.", "The onsets share the error of HSE06's gap. In our tests on 150 semiconductors to which it gave 1 to 4 eV, HSE06 missed the measured gap by 0.3 eV on average, and was up to about 1 eV too narrow in ionic ones.", "The remaining notes are on the crystal's structure and ground state.", "Nearly all the compounds of Po from which the hull is built are copies of like elements' compounds, so a missing competing phase is likelier than usual."], "caution": "The crystal's structure or ground state is in some doubt; see the notes after the results.", "structure": {"cell": {"a": 4.333, "b": 10.099, "c": 8.029}, "sites": [["Li", "8m", 0, 0.0918, 0.1119], ["Po", "4g", 0, 0.25, 0.7095], ["O", "4g", 0, 0.25, 0.2676], ["O", "8m", 0, 0.101, 0.8673]], "relaxed_in": "r²SCAN+rVV10", "starting_structure": "a guess, made by putting other elements into another crystal's structure, with its cell estimated from like compounds, by learned potentials and a fit to DFT's volumes"}, "values": {"refractive_index_at_long_wavelengths": 1.93, "electronic_permittivity": 3.71, "refractive_index_at_589_nm": 2.0, "refractive_index_at_589_nm_by_polarisation": {"along a": 2.24, "along b": 1.92, "along c": 1.81}, "birefringence_at_long_wavelengths": 0.353, "birefringence_at_589_nm": 0.428, "abbe_number": 17, "onset_of_direct_absorption_at_1_per_μm_eV": 3.97, "onset_above_band_gap_eV": 0.05, "onset_of_direct_absorption_at_10_per_μm_eV": 4.24, "direct_absorption_at_589_nm_per_μm": 0, "efficiency_of_an_ideal_solar_cell_0.5_μm_thick_by_direct_absorption_percent": 0.0}, "ground_state": {"method": "r²SCAN+rVV10", "program": "dft", "energy_above_hull_meV_per_atom": 20, "magnetic_order": "none"}, "notes_on_the_results": {"notes": ["Every transition is moved up by 0.87 eV, which without the coupling would make the least direct gap 4.33 eV, as in HSE06. The coupling narrows r²SCAN's least direct gap by 0.36 eV, to 3.10 eV, which the shift makes 3.97 eV. It narrows r²SCAN's band gap by 0.02 eV, and the same change turns the 3.93 eV in HSE06 into 3.92 eV.", "Some polarisation reaches 1 per μm at 3.97 eV, and at 4.13 eV all of them do, a spread of 0.16 eV. By axis, it is first reached at 3.97 eV along a, 4.13 eV along b and 4.01 eV along c.", "Up to 11 eV, the mean ε₂, smoothed by 0.1 eV, has peaks of 4.7 at 4.7 eV, 4.3 at 6.0 eV, 3.5 at 6.9 eV and 3.5 at 8.0 eV.", "Without the coupling, by the same functional and shift, absorption would reach 1 per μm at 4.42 eV, which is 0.49 eV above its band gap of 3.93 eV; the spread between polarisations would be 0.21 eV; the index at 589 nm would be 1.95; the Abbe number would be 22.3; a film's efficiency would be 0.0%.", "The remaining notes are on the crystal's structure and ground state.", "The crystal's relaxation began in space group C2/m with 12 atoms in the primitive cell, and ended within 0.03 Å of the higher symmetry of space group Cmme.", "The crystal lies 20 meV per atom above another structure of this formula, one built by analogy with a form of Li₂TeO₃, in space group C2/c.", "Spin–orbit coupling narrows the gap in r²SCAN+rVV10 little, if at all. In our tests on such compounds of Pb, Bi or Po, that gap was typically 20 to 30% narrower than HSE06's, which may itself be too wide."]}, "run_times": {"this_property": ["r²SCAN single point, 2 runs (12 atoms): 14 s (75 k-points) and 29 s (240 k-points) on 4 vCPUs (Intel Xeon).", "r²SCAN single point with band energies (12 atoms, 75 k-points, bands at 114 k-points): 8 s on 16 vCPUs (Intel Xeon).", "r²SCAN single point with band energies, 2 runs (12 atoms, 75 k-points): 16 s (bands at 15 k-points) and 22 s (bands at 42 k-points) on 4 vCPUs (Intel Xeon).", "HSE06 single point with band energies (12 atoms, 75 k-points, bands at 8 k-points): 14 s on 16 vCPUs (AMD EPYC).", "r²SCAN+SOC single point with band energies (12 atoms, 75 k-points, with a search for the band edges over many further k-points): 4.5 min on 16 vCPUs (Intel Xeon).", "r²SCAN+SOC single point with independent-particle optics (12 atoms, 108 k-points, 2,916-point k-mesh for the optics, 76 empty bands): 30 min on 32 vCPUs (Intel Xeon).", "r²SCAN single point with independent-particle optics (12 atoms, 108 k-points, 2,916-point k-mesh for the optics, 38 empty bands): 87 s on 16 vCPUs (AMD EPYC).", "r²SCAN single point with independent-particle optics (12 atoms, 108 k-points, 38 empty bands, k·p interpolation between the k-points): 10 min on 4 vCPUs (Intel Xeon).", "Together these used 19 vCPU-hours."]}}